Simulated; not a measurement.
{"formula": "NaAlSe2", "space_group": "C2/c", "property": "relaxed structure and formation energy", "method": {"name": "r²SCAN", "program": "dft", "known_error": "On compounds other than oxides and halides in our tests, it missed measured formation enthalpies by 0.06 eV per atom and volumes by 1.6% on average. Its competing phases and elements may have used any of our builds. Put on one zero, their energies agreed within 0.13 meV per atom in nine of ten, but about one magnetic run in fifty ended in another state."}, "notes": ["A learned potential took the relaxation's first steps, and DFT finished it. No distortion of lower symmetry was looked for, except any that an order of spins or orbitals brings, so the crystal may be unstable against one.", "The hull is built from a list of measured and predicted phases of these elements, in the same method. Most of those were relaxed by a learned potential and then loosely by DFT, which in a few left the potential's cell as it was.", "A label such as Na1 counts that element's sites, in the structure's order.", "The formation energy is relative to bcc Na, fcc Al and trigonal Se.", "The gap in r²SCAN is typically 20 to 30% too narrow, by our tests."], "caution": "Some of these results are doubtful; see the notes after them.", "structure": {"cell": {"a": 10.816, "b": 10.695, "c": 14.115, "beta": 101.3}, "sites": [["Na", "8f", 0.0627, 0.2143, 0.383], ["Na", "8f", 0.2245, 0.4359, 0.1267], ["Al", "8f", 0.096, 0.1832, 0.652], ["Al", "8f", 0.148, 0.4309, 0.8506], ["Se", "4e", 0, 0.4369, 0.25], ["Se", "4e", 0, 0.9548, 0.25], ["Se", "8f", 0.0557, 0.3034, 0.9558], ["Se", "8f", 0.207, 0.0673, 0.5495], ["Se", "8f", 0.2455, 0.193, 0.2483]], "relaxed_in": "r²SCAN", "before_relaxation": {"source": "a measured one from the Crystallography Open Database", "space_group": "C2/c", "cell": {"a": 10.72, "b": 10.708, "c": 14.126, "beta": 100.9}, "sites": [["Na", "8f", 0.0336, 0.1872, 0.3805], ["Na", "8f", 0.2175, 0.439, 0.122], ["Al", "8f", 0.0992, 0.1877, 0.652], ["Al", "8f", 0.1478, 0.4357, 0.848], ["Se", "4e", 0, 0.4321, 0.25], ["Se", "4e", 0, 0.949, 0.25], ["Se", "8f", 0.0505, 0.3119, 0.9528], ["Se", "8f", 0.2, 0.0627, 0.5504], ["Se", "8f", 0.2437, 0.1852, 0.2498]]}}, "values": {"formation_energy_eV_per_atom": -1.227, "energy_above_hull_meV_per_atom": 0, "cohesive_energy_eV_per_atom": 3.66, "band_gap_eV": 3.04, "gap_is_direct": true, "least_direct_gap_eV": 3.04, "density_g_per_cm3": 3.45, "volume_Å3_per_atom": 25.02, "magnetic_order": "none", "dimensions_of_bonding": 3, "is_polar": false, "nearest_neighbours_Å": {"Al–Se": 2.38, "Na–Se": 2.98}, "neighbours": {"Na1": "7 Se at 2.98 to 3.49 Å", "Na2": "6 Se at 3.07 to 3.25 Å [distorted NaSe₆ trigonal prism; 1 more Se at 3.83 Å]", "Al1 and Al2": "4 Se at 2.38 to 2.40 Å [AlSe₄ tetrahedron, angles 105 to 114°]", "Se1, Se2 and Se5": "2 Al at 2.38 to 2.39 Å (104 to 107° apart) and 4 Na at 3.01 to 3.49 Å", "Se3": "2 Al at 2.38 Å (103° apart) and 2 Na at 2.98 and 3.07 Å", "Se4": "2 Al at 2.39 and 2.40 Å (108° apart) and 3 Na (1 at 3.00, 1 at 3.07 and 1 at 3.41 Å)"}, "shortest_distances_of_other_pairs_Å": {"Na–Al": 3.57, "Na–Na": 3.73, "Al–Al": 3.73}, "lowest_mixture_of_other_formulas": [{"formula": "Na3AlSe3", "space_group": "P2_1/c", "share_of_atoms": 0.583, "formation_energy_eV_per_atom": -1.285, "structure_is_from": "the Materials Project"}, {"formula": "Al2Se3", "space_group": "Cc", "share_of_atoms": 0.417, "formation_energy_eV_per_atom": -1.006, "structure_is_from": "the Materials Project"}], "energy_above_that_mixture_meV_per_atom": -58}, "measured": ["Measured at an unlisted temperature: a = 10.720 Å, b = 10.708 Å, c = 14.126 Å and β = 100.90° (Eisenmann and Hofmann, Zeitschrift für Kristallographie 197, 171, 1991; COD 8104476). The relaxed volume is 0.6% larger. In the measured cell, the relaxed fractional coordinates put the farthest atom 0.42 Å from its measured place.", "Measured: volume 24.88 Å³/atom (diffraction)."], "notes_on_the_results": {"notes": ["The crystal's relaxation moved far from the starting structure.", "Through its 7 Se, Na1 shares faces with 3 Na, edges with 3 Na and 3 Al, and corners with 1 Na and 8 Al. Through its 6 Se, Na2 shares faces with 2 Na, edges with 2 Na and 3 Al, and corners with 5 Na (Na–Se–Na 105 to 180°) and 6 Al. Through its 4 Se, each Al shares edges with 3 Na, and corners with 7 Na and 4 Al (Al–Se–Al 103 to 108°).", "Another structure of this formula, one from our own calculations in space group I-42d, lies 3 meV per atom below the crystal, which counts as a tie, and its volume is about 5% larger.", "The relaxed crystal is itself among the listed phases, one from the Materials Project, and the Materials Project or the COD lists a sample in its space group.", "No moments survive from a start with parallel spins.", "The band gap is direct, at Γ."]}, "run_times": {"relaxation_and_ground_state": ["The learned potential PET-MAD, first guess at the structure, which DFT may not use (32 atoms): 19 s on 4 vCPUs (AMD EPYC).", "r²SCAN single point, 2 runs (32 atoms): 13 s (16 k-points, spin-polarised) and 17 s (50 k-points) on 16 vCPUs (AMD EPYC).", "r²SCAN relaxation (32 atoms, 16 k-points, 9 steps): 29 s on 16 vCPUs (AMD EPYC).", "r²SCAN single point with band energies, 3 runs (32 atoms, 16 k-points): from 8 s (bands at 10 k-points) to 35 s (bands at 51 k-points) on 16 vCPUs (AMD EPYC), summing to 60 s.", "Together these used 33 vCPU-minutes."]}}